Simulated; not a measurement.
{"material": "amorphous SnO₂", "defect": "Ti in place of Sn", "method": "These results are calculated by density functional theory, in the hybrid HSE06 unless a key names another functional. The film is modelled by 6 periodic cells, with no surface, which were chosen from 8 for a low energy and a wide gap. First the learned potential PET-MAD-S 1.6 quenched them from the melt at about 60 K/ps, with springs to keep hot anions from pairing. r²SCAN then aged each by keeping whichever of over 100 local disturbances lowered it, and r²SCAN+rVV10 relaxed it to zero stress. Plain r²SCAN then relaxed its atoms once more. Each site is a random Sn atom of a cell. The film only relaxes about the defect, and isn't melted or annealed with it, so an impurity that was there during growth may be bonded otherwise. Our plane-wave PAW DFT code relaxed each charge at fixed volume and spin, first in r²SCAN (500 eV) from distorted starts and from the neighbouring charges' structures, and then in HSE06 (450 eV) from the best of those, at the k-point (¼, ¼, ¼), with Γ too for the band edges. Spin–orbit coupling and zero-point motion are left out. Charged cells have Kumagai and Oba's correction, and vertical levels that of Gake et al., both in our own code, with the film's dielectric constants from perturbation theory in r²SCAN, at Γ in one to three of its cells.", "known_error": "In our tests, mostly on vacancies, H and main-group guests in oxides and nitrides, a site's thermodynamic level in HSE06 moved by 0.05 eV in VASP at the same structures (root mean square), by 0.2 in a cell four times as large, and by 0.2 with 60% more starts, which moved a mean of six sites by 0.1. Most hardly moved, and a few by 1 eV or more. Those starts moved HSE06's vertical levels by 0.4 eV, and formation energies in both HSE06 and r²SCAN by 0.2, apart from two sites in Si₃N₄. Where we compared them, HSE06's gaps of such cells lay from about 1.5 eV under measured ones (SiO₂ and AlN) to about 1 over (Nb₂O₅), so whether a level near an edge is in a real film's gap isn't settled.", "check_against_measurements": "In HSE06, eleven vertical levels in amorphous oxides were 0.9 eV from measured absorption, photoemission and detrapping energies (root mean square), which misses our bar of 0.6, though an absorption also has the attraction that these leave out. The error in a change was 1.2 eV, against 2.1 for predicting none. HSE06's thermodynamic levels in two silicate glasses failed against redox potentials in melts: under 80% of pairs were in order, and changes were worse than predicting none. A melt compensates each charge and these cells don't, and the errors follow the defect's charge, by about 1 eV for each unit.", "definitions": "A level is the Fermi level at which two relaxed charges are equal in energy, whatever barrier lies between them. A vertical level keeps the atoms of its first charge, and has no attraction between electron and hole. Each method's edges are its own highest filled and lowest empty levels of the same cell with nothing added. They can be tail states, and they and the film's own traps can lie on the miscoordinated atoms that a fast quench leaves. U is the level at which a charge gains an electron less that at which it loses one. It is given only at sites where every carrier is on or beside the defect, and the spin on the Ti changes in both steps with no bond between anions made or broken, so its mean needn't be the difference of the mean levels. A carrier counts as spread if under about half of it lies in a sphere of 15 atoms' volume. So small a cell can't hold a shallow, hydrogen-like state. A state with no unpaired electron is spin-restricted. Each method has its own state of each charge, which is the lowest that it found, except that one with a spread carrier has to be 0.7 eV lower to count, and one with a carrier trapped elsewhere 0.5 eV. Charges that weren't tried can be lower, as the film itself can trap further carriers. A bond is any contact within 0.45 Å of the covalent radii's sum that no third atom bridges at over 80°. Formation energies have the Fermi level at the method's own valence edge, and exchange atoms with ω-Ti and grey Sn. They leave out what the glass itself gained, where undoing the defect shows a gain. If the Ti held all the change, its formal valence would be the charge plus 4. An atom's spin or share is that in its Voronoi cell.", "charges_tried": ["+1", "0", "−1", "−2"], "site": "6 of 6", "place_angstrom": [7.17, 9.48, 0.36], "bonds_of_the_Sn_that_was_there_in_r2scan": "O at 1.96, O at 2.12, O at 2.13, O at 2.14, O at 2.14, O at 2.16 Å", "the_host_cells_atoms_by_number_of_bonds_in_r2scan": {"O": {"2": 8, "3": 61, "4": 1}, "Sn": {"5": 7, "6": 28}}, "structure_before_relaxing_made_from_the_r2scan_host": {"lattice_angstrom": [[11.036, -0.02, -0.331], [-0.02, 10.767, -0.171], [-0.331, -0.171, 11.378]], "positions_angstrom": {"O1": [4.85, 9.28, 6.89], "O2": [3.89, 9.91, 4.09], "O3": [2.71, 6.24, 3.47], "O4": [9.47, 9.41, 8.02], "O5": [6.16, 4.84, 8.57], "O6": [8.44, 7.43, 4.58], "O7": [1.76, 2.31, 2.91], "O8": [10.11, 1.2, 3.82], "O9": [5.57, 9.32, 1.49], "O10": [2.18, 9.19, 8.8], "O11": [1.41, 1.11, 9.73], "O12": [7.77, 2.54, 9.96], "O13": [6.33, 2.31, 7.04], "O14": [0.44, 9.58, 10.88], "O15": [3.7, 8.34, 10.75], "O16": [6.9, 0.8, 0.77], "O17": [3.95, 3.95, 4.07], "O18": [7.13, 0.04, 8.0], "O19": [1.82, 6.3, 9.83], "O20": [2.27, 10.71, 1.93], "O21": [5.94, 9.47, 9.78], "O22": [2.13, 7.87, 5.91], "O23": [10.85, 1.7, 0.72], "O24": [-0.2, 7.07, 3.4], "O25": [8.54, 2.58, 1.86], "O26": [10.04, 9.32, 5.06], "O27": [0.37, 2.41, 6.87], "O28": [5.15, 2.22, 10.38], "O29": [0.41, 4.64, 2.21], "O30": [4.96, 6.5, 1.28], "O31": [3.71, 0.07, 11.08], "O32": [8.27, 8.08, 1.56], "O33": [3.18, 2.52, 0.39], "O34": [0.71, 10.38, 7.2], "O35": [2.19, 5.55, 7.22], "O36": [7.56, 7.76, 10.46], "O37": [3.95, 7.14, 8.32], "O38": [6.51, 0.27, 5.11], "O39": [2.63, 3.28, 8.81], "O40": [7.45, 5.03, 0.3], "O41": [5.82, 8.35, 4.37], "O42": [4.09, 4.14, 6.58], "O43": [0.75, 4.85, 5.16], "O44": [4.21, 1.64, 5.51], "O45": [4.13, 0.46, 8.41], "O46": [6.8, 5.04, 5.98], "O47": [0.28, 3.77, 10.74], "O48": [0.1, 4.55, 8.33], "O49": [8.9, 5.67, 9.53], "O50": [8.75, 3.62, 7.44], "O51": [8.96, 1.18, 6.1], "O52": [8.42, 10.25, 10.65], "O53": [2.62, 5.11, 1.09], "O54": [7.68, 7.57, 7.45], "O55": [9.31, 3.83, 4.5], "O56": [1.39, 0.34, 4.61], "O57": [9.99, 1.33, 8.86], "O58": [6.19, 5.39, 3.31], "O59": [2.34, 7.82, 1.09], "O60": [9.43, 5.92, 6.42], "O61": [4.3, 4.95, 10.26], "O62": [8.78, 5.51, 2.22], "O63": [4.53, 6.48, 5.41], "O64": [-0.05, 7.38, 8.27], "O65": [10.6, 9.62, 1.99], "O66": [6.87, 2.84, 3.99], "O67": [7.91, 10.31, 2.98], "O68": [4.86, 1.07, 2.82], "O69": [10.82, 6.63, 0.1], "O70": [5.52, 3.57, 1.5], "Sn71": [4.28, 5.11, 2.45], "Sn72": [-0.12, 5.76, 9.91], "Sn73": [5.42, 0.49, 6.83], "Sn74": [8.78, 6.56, 0.27], "Sn75": [3.81, 5.01, 8.33], "Sn76": [3.31, 1.68, 9.77], "Sn77": [8.8, 1.57, 0.14], "Sn78": [7.35, 4.09, 2.28], "Sn79": [3.29, 6.45, 11.25], "Sn80": [0.55, 2.72, 8.95], "Sn81": [5.83, 10.04, 3.29], "Sn82": [1.43, 3.25, 1.09], "Sn83": [8.2, 1.77, 7.95], "Sn84": [-0.12, 0.58, 5.96], "Sn85": [6.14, 3.91, 10.3], "Sn86": [9.55, 7.96, 6.49], "Sn87": [3.93, 8.38, 5.34], "Sn88": [5.52, 3.35, 5.45], "Sn89": [7.88, 5.45, 7.72], "Sn90": [11.24, 10.25, 8.74], "Sn91": [9.36, 8.68, 3.19], "Sn92": [6.6, 6.61, 4.8], "Sn93": [8.15, 1.3, 4.24], "Sn94": [10.37, 4.1, 6.19], "Sn95": [4.18, 9.2, 8.94], "Sn96": [2.78, 5.3, 5.3], "Sn97": [0.42, 0.61, 2.7], "Sn98": [1.91, 7.44, 7.88], "Sn99": [3.13, 1.02, 3.88], "Sn100": [5.05, 1.63, 0.93], "Sn101": [2.59, 9.67, 0.28], "Sn102": [7.71, 9.14, 8.89], "Sn103": [1.22, 6.54, 2.03], "Sn104": [10.31, 5.11, 3.42], "Ti105": [7.17, 9.48, 0.36]}}, "gap_in_hse06_ev": 2.37, "gap_in_r2scan_ev": 1.29, "levels": [{"charges": "+1/0", "above_valence_edge_in_hse06_ev": 1.16, "below_conduction_edge_in_hse06_ev": 1.22, "above_valence_edge_in_r2scan_ev": 0.27, "notes_on_hse06": ["Here the spin changes on the atoms beside the Ti, and hardly on the Ti itself."]}, {"charges": "0/−1", "above_valence_edge_in_hse06_ev": null, "below_conduction_edge_in_hse06_ev": null, "notes_on_hse06": ["Here there is no value, as a carrier is spread over the cell at charge −1."]}, {"charges": "−1/−2", "above_valence_edge_in_hse06_ev": null, "below_conduction_edge_in_hse06_ev": null, "notes_on_hse06": ["Here there is no value, as a carrier is spread over the cell at charge −1 and −2."]}], "vertical_levels": [{"from_charge": "+1", "to_charge": "0", "above_valence_edge_in_hse06_ev": 3.04, "below_conduction_edge_in_hse06_ev": -0.66, "notes_on_hse06": ["Here it lies within the conduction band."]}], "states_in_hse06": [{"charge": "+1", "unpaired_electrons": 1, "carriers": "on or beside the defect", "lowest_of_the_charges_tried_at_fermi_levels": "below 1.16 eV", "formation_energy_in_r2scan_ev": -4.76, "correction_included_in_hse06_ev": 0.03, "bonds_of_the_added_Ti": "O at 1.86, O at 1.93, O at 1.99, O at 2.02, O at 2.06, O at 2.06 Å", "atoms_with_most_spin": [{"atom": "O16", "spin": 0.63, "from_the_added_atom_angstrom": 1.9, "bonds": "Ti at 1.93, Sn at 2.06 Å"}, {"atom": "O9", "spin": 0.4, "from_the_added_atom_angstrom": 1.9, "bonds": "Ti at 1.86, Sn at 2.00 Å"}], "unpaired_electrons_tried_in_either_method": [1], "starts": {"HSE06": 3, "r²SCAN": 13}, "largest_force_ev_per_angstrom": 0.02, "relaxed_positions_of_atoms_that_moved_over_0.15_angstrom": {"O4": [9.46, 9.62, 7.97], "O9": [5.78, 9.32, 1.38], "O10": [2.32, 9.14, 8.58], "O12": [7.62, 2.66, 9.85], "O14": [0.48, 9.45, 10.77], "O16": [6.61, 0.45, 0.95], "O19": [1.68, 6.37, 9.86], "O21": [6.0, 9.31, 9.88], "O22": [2.29, 7.6, 5.87], "O23": [10.98, 1.77, 0.76], "O25": [8.33, 2.5, 1.32], "O29": [0.5, 4.64, 2.34], "O34": [0.81, 10.59, 7.14], "O36": [7.86, 7.97, 10.52], "O40": [7.34, 5.16, 0.28], "O52": [8.27, 10.48, 10.69], "O55": [9.32, 3.98, 4.58], "O57": [9.8, 1.59, 9.13], "O60": [9.49, 6.04, 6.6], "O62": [8.86, 5.41, 2.13], "O64": [0.08, 7.85, 8.04], "Sn72": [-0.13, 5.55, 10.13], "Sn77": [9.23, 1.78, -0.31], "Sn78": [7.4, 4.02, 2.16], "Sn83": [8.11, 1.9, 7.94], "Sn90": [11.44, 9.89, 8.56], "Sn93": [8.09, 1.21, 4.35], "Sn102": [7.77, 9.28, 8.92]}}, {"charge": "0", "unpaired_electrons": 0, "lowest_of_the_charges_tried_at_fermi_levels": "above 1.16 eV", "formation_energy_in_r2scan_ev": -4.49, "bonds_of_the_added_Ti": "O at 1.76, O at 2.02, O at 2.04, O at 2.04, O at 2.11, O at 2.11 Å", "unpaired_electrons_tried_in_either_method": [0], "starts": {"HSE06": 1, "r²SCAN": 7}, "largest_force_ev_per_angstrom": 0.019, "relaxed_positions_of_atoms_that_moved_over_0.15_angstrom": {"O9": [5.81, 9.28, 1.43]}}, {"charge": "−1", "unpaired_electrons": 1, "carriers": "some spread over the cell", "bonds_of_the_added_Ti": "O at 1.76, O at 2.02, O at 2.04, O at 2.05, O at 2.10, O at 2.11 Å", "atoms_with_most_spin": [{"atom": "Sn77", "spin": 0.03, "from_the_added_atom_angstrom": 3.3, "bonds": "O at 2.00, O at 2.00, O at 2.05, O at 2.15, O at 2.16 Å"}], "unpaired_electrons_tried_in_either_method": [1], "starts": {"HSE06": 2, "r²SCAN": 7}, "largest_force_ev_per_angstrom": 0.021, "relaxed_positions_of_atoms_that_moved_over_0.15_angstrom": {"O9": [5.81, 9.27, 1.44]}}, {"charge": "−2", "unpaired_electrons": 0, "carriers": "some spread over the cell", "bonds_of_the_added_Ti": "O at 1.76, O at 2.03, O at 2.04, O at 2.05, O at 2.09, O at 2.10 Å", "other_minima": [{"uncorrected_energy_over_this_in_hse06_ev": 0.64, "unpaired_electrons": 2}, {"uncorrected_energy_over_this_in_hse06_ev": 0.71, "unpaired_electrons": 2}], "unpaired_electrons_tried_in_either_method": [0, 2], "starts": {"HSE06": 4, "r²SCAN": 11}, "largest_force_ev_per_angstrom": 0.022, "relaxed_positions_of_atoms_that_moved_over_0.15_angstrom": {"O9": [5.81, 9.27, 1.44], "O25": [8.42, 2.48, 1.89]}}]}